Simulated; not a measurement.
{"formula": "ZrRh5Al4", "space_group": "P4/mmm", "property": "optical response and colour of a metal", "method": {"name": "r²SCAN", "program": "dft", "known_error": "In our tests on 21 metals, its reflectance near 633 nm missed the measured one by 4 percentage points in the median, but by 19 to 28 in copper, TiN and AuAl₂, and in an earlier test by 38 in VN."}, "notes": ["The spectrum is that of independent particles, without local fields or spin–orbit coupling. The free electrons' damping isn't calculated, but taken as 0.1 eV. The transitions between bands are smeared by 0.1 eV, and their lifetimes, which would smooth peaks and dips, are left out.", "A reflectance is a flat surface's at normal incidence, and the colour is that of its mirror reflection in daylight. They and ε are means over polarisations. The film is free-standing and has that mean ε, and the sunlight is AM1.5G. The sphere is far smaller than the wavelength, and a value for a range is a mean over photon energy.", "The lowest plasmon is taken as the first energy at which ε₁ rises through zero with an ε₂ under 2, or under 5 if that zero is sharp. The strongest peak of energy loss can lie far higher. Over 8 eV ε₁ often grazes zero, so the plasmon can be many eV wide, and another zero could have counted. Its energy hasn't been tested against measurement."], "values": {"unscreened_plasma_energy_of_free_electrons_eV": 4.48, "least_unscreened_plasma_energy_over_polarisations_eV": 4.28, "polarisation_of_plasmon_and_onset": "none, as they are those of the mean ε", "lowest_plasmon_eV": 20.01, "interband_onset_eV": null, "reflectance_percent": {"450 nm": 48, "550 nm": 50, "633 nm": 57, "650 nm": 58}, "permittivity_at_633_nm": {"ε1": -2.3, "ε2": 18}, "interband_ε2": {"0.5 eV": 38, "0.75 eV": 22, "1 eV": 25, "1.25 eV": 25, "1.5 eV": 27, "2 eV": 17, "3 eV": 12, "5 eV": 7.5}, "plasmonic_quality_−ε1/ε2_at_633_nm": 0.13, "colour_CIELAB": {"L*": 76, "a*": 5, "b*": 4, "C*": 6}, "sunlight_absorbed_by_an_opaque_piece_percent": 44, "daylight_through_a_10_nm_film_percent": 29, "width_of_hyperbolic_range_eV": 0.0, "absorption_of_a_small_sphere_in_water_um2_per_um3": {"400 to 700 nm": 17, "700 to 1350 nm": 5.3}, "mean_interband_ε2_from_800_to_2500_nm": 26}, "structure": {"cell": {"a": 2.968, "c": 15.953}, "sites": [["Zr", "1a", 0, 0, 0], ["Rh", "1d", 0.5, 0.5, 0.5], ["Rh", "2h", 0.5, 0.5, 0.1236], ["Rh", "2h", 0.5, 0.5, 0.3133], ["Al", "2g", 0, 0, 0.2145], ["Al", "2g", 0, 0, 0.4054]], "relaxed_in": "r²SCAN", "starting_structure": "a calculated one from the Alexandria database"}, "ground_state": {"method": "r²SCAN", "program": "dft", "energy_above_hull_meV_per_atom": 23, "magnetic_order": "none"}, "notes_on_the_results": {"notes": ["The free electrons' plasma energy is 4.48 eV (4.6 across c and 4.3 along c). The mean ε₁ first rises through zero at 0.98 eV, but with an ε₂ of 26 that is too damped to count as a plasmon. The lowest zero that is sharp, or has little loss, is the plasmon at 20.01 eV.", "Up to 8 eV, the mean ε₂ of the transitions between bands has a local peak of 8.6 at 6.5 eV. It is already over 1 at 0.3 eV, the lowest energy that is looked at, so no onset is given. A clear window, in which it stays under 1 just above the plasmon, is looked for only where the plasmon lies under 5 eV.", "At 633 nm, by axis, ε is 2.0 + 20i across c and −11 + 13i along c. Depending on the polarisation, it reflects 52% across c and 67% along c, a contrast of 15 points.", "The absorption of a small sphere of it in water has no strong, clear peak between 0.5 and 5 eV, but rises to 56 μm² per μm³ by 5 eV. The sphere's plasmon needs ε₁ near −3.5 and a small ε₂.", "From 1.46 eV to 2.51 eV, ε₁ is negative for one polarisation and positive for another, and that is the widest of several such stretches. But to count as hyperbolic it has to be larger in size than ε₂ in both, and no such range is 0.05 eV wide. Within that stretch it comes nearest at 1.56 eV, where ε is 3.8 + 23i across c and −6.8 + 37i along c."]}, "run_times": {"this_property": ["r²SCAN single point with independent-particle optics (10 atoms, 484 k-points, 242-point k-mesh for the optics, 130 bands, k·p interpolation between the k-points): 1.8 min on 4 vCPUs (AMD EPYC)."]}}